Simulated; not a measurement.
{"film": "amorphous MgSiO₃", "guest": "Ru", "charge": "0", "method": "Plane-wave PAW DFT in our DFT code, at Γ, in fixed periodic cells with one added atom of the guest. Many starts were proposed by a learned potential, and r²SCAN found every structure here, with a cutoff of 330 eV, coarse grids and a held total spin. Energies are single points at those structures, with a free spin and the program's search for lower electronic states, in r²SCAN, r²SCAN+rVV10 and PBEsol at 570 eV, and in HSE06 and DD-PBE0 at 510 eV. (The cutoffs are smooth, and the program's warnings quote their upper ends, 10% higher.) Another method may prefer another site, spin or path than r²SCAN's. DD-PBE0 is PBE0 with 1/ε∞ of exact exchange, here 0.4. A full shell with a wide gap was tested for a magnetic state only in r²SCAN. There is no spin–orbit coupling, and no thermal or zero-point term. A cell's highest filled and lowest empty Kohn–Sham levels are given where they lie at the guest, shifted for its images, which can put them outside the gap.", "cells": "The film is modelled by 5 periodic cells, with no surface, which were chosen from 8 for a low energy and a wide gap. They were quenched from the melt, with springs to keep hot anions from pairing: 5 by the learned potential NEP89, under 1 GPa, at a median of about 9 K/ps. The learned potential PET-MAD-S 1.6 then annealed each briefly and kept whichever of 210 or more local disturbances lowered it, and r²SCAN+rVV10 relaxed it to zero stress. This record uses 2 of them.", "check_against_measurements": "This film and charge haven't been checked. In the method's main check, which it missed, singly charged ions' barriers in SiO₂ and As₂Se₃ were about a quarter too low. Six looser comparisons were from 56% too low to 31% too high, and four disputed or doubtful measurements were missed by factors of 2 to 9.", "known_errors": "Cells' barriers scatter by a median 21% of their mean. A missed chain leaves a barrier too high, and a missed site too low. Searched twice as hard from another seed, 11 barriers under 2.8 eV moved by a mean of 7% (37% at worst). Higher ones are usually too high: 11 moved by a mean of 12% (39% at worst), mostly downwards. The RPA, at r²SCAN's structures, differed from 113 full shells' barriers by a mean of 4%, and VASP's r²SCAN from 14 barriers by 1%. In cells four times as large, 9 barriers at charge +1 moved by a mean of 1.4%, and 3 other saddles weren't found again. Real films have rarer and deeper traps, and other defects, than a few small cells do.", "film_alone": {"atoms_in_a_cell": {"Mg": 22, "O": 66, "Si": 22}, "density_g_per_cm3": 2.81, "r²SCAN_permittivity_at_Γ_as_a_median_of_three_cells": {"static": 7.14, "optical": 2.53}, "gap_at_Γ_eV": {"r²SCAN": 4.49, "r²SCAN+rVV10": 4.39, "PBEsol": 3.8, "HSE06": 5.57, "DD-PBE0": 7.84}}, "definitions": "A cell's barrier is the highest top on the lowest chain of hops found that takes the guest from its lowest site to a site at least 10 Å away, and counts from the lowest site. The search, in r²SCAN, pulled the guest from the low sites in many directions, ran elastic bands between some of them, converged the saddles that mattered, and relaxed to both sides of each. The other methods were run only at the first site and r²SCAN's one or two highest tops, so they can miss their own highest. It's that atom's own barrier, with no field and no other defect. The charge is the whole cell's, and the barrier has no correction for its images. The film's strain energy is that of its atoms as they stand, with the guest taken away, over the untouched film. Its lasting change compares the last site with the first, each emptied and relaxed. Two of the film's atoms count as bonded up to 0.33 Å over their covalent radii's sum, unless both are Si, Ge, B or P and they share two or more N, O or C neighbours. A bond is listed as broken or made only if their distance also changes by over 0.5 Å, and a metal's contacts with metals, Si or Ge aren't listed.", "this_charge's_mean_energy_over_the_stablest_at_mid-gap_eV": {"HSE06": 1.4}, "mean_barrier_eV": {"r²SCAN": 1.88, "r²SCAN+rVV10": 1.86, "PBEsol": 1.58, "HSE06": 1.93, "DD-PBE0": 2.13}, "methods_spread_percent_of_r²SCAN's": 29, "methods_agree_on_the_cells'_order": true, "rates": {"about": "log₁₀ of the rate a second of such a move, from each method's mean barrier, with an assumed prefactor of 10¹³ a second, no field, and the film and the charge unchanged. An error of 0.2 eV is 1.5 powers of ten at 400 °C.", "100 °C": {"r²SCAN": -12.4, "r²SCAN+rVV10": -12.1, "PBEsol": -8.3, "HSE06": -13.1, "DD-PBE0": -15.8, "r²SCAN's_slowest_and_fastest_cells": [-19.9, -4.9]}, "400 °C": {"r²SCAN": -1.1, "r²SCAN+rVV10": -0.9, "PBEsol": 1.2, "HSE06": -1.4, "DD-PBE0": -2.9, "r²SCAN's_slowest_and_fastest_cells": [-5.2, 3.1]}}, "by_cell": {"cell 1": {"search": "328 pulls and 9 bands met 88 sites and 21 converged saddles, in 9,417 force calls, of which the last 3,769 gained little or nothing. It had gone on from a lower site that was found after it first ended.", "barrier_eV": {"r²SCAN": 2.44, "r²SCAN+rVV10": 2.43, "PBEsol": 1.92, "HSE06": 2.41, "DD-PBE0": 2.59}, "r²SCAN": {"lowest_site": {"film's_bonds_changed": {"broken": {"Mg–O": 5}, "made": {"Mg–O": 3}}, "neighbours_Å": "O 1.99, O 2.08, Mg 2.68, Mg 2.69, Mg 3.32", "guest's_Bader_charge_e": -0.11, "cell's_moment_μB": 2.0, "guest's_Hirshfeld_moment_μB": 1.8, "highest_filled_level": {"over_the_film's_valence_edge_eV": 2.37, "share_on_the_guest": 0.85}, "lowest_empty_level": {"over_the_film's_valence_edge_eV": 3.91, "share_on_the_guest": 0.8}, "film's_strain_energy_eV": 1.38, "atoms_within_3.6_Å_of_the_guest_xyz": "O -1.65 -0.47 -1.00; O 1.75 0.55 0.98; Mg -1.20 2.32 0.59; Mg -0.05 -1.51 2.22; Mg 3.11 -0.39 -0.17; O 2.34 -0.56 -2.05; Si -2.56 0.75 -1.69; Si 1.70 2.04 1.73; O 0.20 2.56 1.93; Mg 0.58 -0.65 -3.20; O -2.38 2.16 -0.94; O 0.38 1.32 -3.27"}, "highest_top": {"distance_from_the_lowest_site_Å": 3.9, "film's_bonds_changed_since_then": {"broken": {"Mg–O": 4}, "made": {"Mg–O": 6}}, "neighbours_Å": "O 2.06, O 2.10, Si 2.19, O 2.46, O 2.55, Mg 2.71", "guest's_Bader_charge_e": -0.06, "cell's_moment_μB": 2.0, "guest's_Hirshfeld_moment_μB": 1.7, "highest_filled_level": {"over_the_film's_valence_edge_eV": 1.65, "share_on_the_guest": 0.8}, "lowest_empty_level": {"over_the_film's_valence_edge_eV": 2.94, "share_on_the_guest": 0.76}, "film's_strain_energy_eV": 2.98}, "hops": [{"top_eV": 0.88, "neighbours_at_the_top_Å": "O 2.07, O 2.59, Mg 2.67, Mg 2.90", "next_site_eV": 0.46, "neighbours_there_Å": "O 2.02, O 2.15, Mg 2.83, Mg 2.89", "guest_moves_Å": 1.8, "film's_largest_move_Å": 1.2, "lesser_sites_passed": 3}, {"top_eV": 2.44, "neighbours_at_the_top_Å": "O 2.06, O 2.10, Si 2.19, O 2.46, O 2.55, Mg 2.71", "next_site_eV": 1.02, "neighbours_there_Å": "O 2.09, O 2.18, Mg 2.84", "guest_moves_Å": 4.6, "film's_largest_move_Å": 1.4, "lesser_sites_passed": 2}, {"top_eV": 1.38, "neighbours_at_the_top_Å": "O 2.24, O 2.38, Mg 2.67, Si 3.11", "next_site_eV": 1.13, "neighbours_there_Å": "O 2.21, O 2.35, O 2.40, O 2.53, Mg 2.79", "guest_moves_Å": 2.0, "film's_largest_move_Å": 0.3, "lesser_sites_passed": 1}, {"top_eV": 1.86, "top_is": "the highest point of a pull or a band, as no saddle converged", "neighbours_at_the_top_Å": "O 2.39, O 2.39, Mg 2.49, O 2.49, O 2.60, Si 2.63, O 2.70", "next_site_eV": 0.11, "neighbours_there_Å": "O 2.03, O 2.09, Mg 2.69, Mg 2.74", "guest_moves_Å": 4.7, "film's_largest_move_Å": 0.8, "lesser_sites_passed": 4}], "film's_bonds_changed_at_the_end": {"broken": {"Mg–O": 3}, "made": {"Mg–O": 3}}, "lasting_change_in_the_film_eV": -0.24}}, "cell 2": {"search": "267 pulls and 11 bands met 118 sites and 31 converged saddles, in 9,433 force calls, of which the last 4,334 gained little or nothing.", "barrier_eV": {"r²SCAN+rVV10": 1.29, "PBEsol": 1.24, "HSE06": 1.46, "DD-PBE0": 1.67}, "r²SCAN": {"lowest_site": {"film's_bonds_changed": {"broken": {"Mg–O": 5, "Si–O": 1}, "made": {"Mg–O": 5}}, "neighbours_Å": "O 2.01, O 2.14, Si 2.29, O 2.30", "guest's_Bader_charge_e": 0.26, "cell's_moment_μB": 2.0, "guest's_Hirshfeld_moment_μB": 1.71, "highest_filled_level": {"over_the_film's_valence_edge_eV": 1.86, "share_on_the_guest": 0.73}, "lowest_empty_level": {"over_the_film's_valence_edge_eV": 3.41, "share_on_the_guest": 0.69}, "film's_strain_energy_eV": 4.82}, "highest_top": {"distance_from_the_lowest_site_Å": 9.2, "film's_bonds_changed_since_then": {"broken": {"Mg–O": 4}, "made": {"Mg–O": 3, "Si–O": 1}}, "neighbours_Å": "O 2.13, O 2.17, O 2.41, Si 2.55, O 2.56, Mg 2.75", "guest's_Bader_charge_e": 0.05, "cell's_moment_μB": 2.0, "guest's_Hirshfeld_moment_μB": 1.58, "highest_filled_level": {"over_the_film's_valence_edge_eV": 2.1, "share_on_the_guest": 0.78}, "lowest_empty_level": {"over_the_film's_valence_edge_eV": 3.48, "share_on_the_guest": 0.46}, "film's_strain_energy_eV": 2.1, "atoms_within_3.6_Å_of_the_guest_xyz": "O -0.34 1.90 0.90; O 1.34 -1.70 -0.12; O 2.22 0.76 -0.55; Si -1.95 -0.27 -1.61; O -1.35 1.57 -1.50; Si 2.15 -0.73 -1.21; Si -1.67 2.11 0.07; Mg 1.61 1.81 1.24; Mg -0.54 -2.69 -0.20; O -2.28 -1.69 -0.72; O 0.25 -0.76 3.02; O 1.39 -0.89 -2.73; Mg -3.11 -0.65 0.88; O -2.98 1.31 0.55; O -1.23 -0.73 -3.03; Mg 1.97 -2.40 1.69; Si -0.87 -1.97 2.85; O 0.04 -3.00 1.95; Si 0.02 -1.77 -3.13"}, "hops": [{"neighbours_at_the_top_Å": "O 2.31, Si 2.32, O 2.33, O 2.38", "neighbours_there_Å": "O 2.06, O 2.18, Mg 3.03", "guest_moves_Å": 2.7, "film's_largest_move_Å": 1.3, "lesser_sites_passed": 1}, {"neighbours_at_the_top_Å": "O 2.11, Si 2.55, O 2.57, O 2.57", "neighbours_there_Å": "O 2.10, O 2.13, Si 2.35", "guest_moves_Å": 2.7, "film's_largest_move_Å": 0.6, "lesser_sites_passed": 2}, {"neighbours_at_the_top_Å": "O 2.06, O 2.31, O 2.66", "neighbours_there_Å": "O 2.08, O 2.22, Si 2.30, O 2.59", "guest_moves_Å": 1.2, "film's_largest_move_Å": 0.7, "lesser_sites_passed": 2}, {"neighbours_at_the_top_Å": "O 2.11, Si 2.48, O 2.52, O 2.53", "neighbours_there_Å": "O 2.05, O 2.12, Mg 3.27", "guest_moves_Å": 2.0, "film's_largest_move_Å": 0.5}, {"neighbours_at_the_top_Å": "O 2.17, Si 2.26, O 2.27, Mg 2.53, O 2.54", "neighbours_there_Å": "O 2.11, O 2.12, Si 2.27, O 2.32, O 2.44", "guest_moves_Å": 4.7, "film's_largest_move_Å": 0.8, "lesser_sites_passed": 4}, {"top_is": "a site with next to no barrier beside it", "neighbours_at_the_top_Å": "O 2.13, O 2.17, O 2.41, Si 2.55, O 2.56, Mg 2.75", "neighbours_there_Å": "O 2.16, Si 2.28, O 2.31, O 2.31, O 2.58", "guest_moves_Å": 3.5, "film's_largest_move_Å": 1.0, "lesser_sites_passed": 4}], "film's_bonds_changed_at_the_end": {"broken": {"Mg–O": 4, "Si–O": 1}, "made": {"Mg–O": 4, "Si–O": 1}}, "lasting_change_in_the_film_eV": 0.0}}}, "run_times": ["further relaxations at one charge, in r²SCAN at the searches' cutoff, in our DFT code, 2 runs (111 atoms): 157 to 172 s each on one H200.", "a stretch of the search for hops, in r²SCAN at the searches' cutoff, in our DFT code, 2 runs (111 atoms): 1,646 to 2,470 s each on one H200.", "relaxations of the film with the guest taken out, in r²SCAN at the searches' cutoff, in our DFT code, 3 runs (110 atoms): 219 to 333 s each on 4 vCPUs (AMD EPYC, AMD EPYC 9755).", "single points in r²SCAN, with the search for lower states, in our DFT code, 9 runs (110 to 111 atoms): 51 to 1,058 s each on 8 vCPUs (AMD EPYC, AMD EPYC 9755).", "a stretch of the search for hops, in r²SCAN at the searches' cutoff, in our DFT code (111 atoms): 1,163 s on one H100.", "bands that could complete a lower chain, in r²SCAN at the searches' cutoff, in our DFT code, 2 runs (111 atoms): 29 to 133 s each on one H100.", "single points in r²SCAN, then r²SCAN+rVV10, then PBEsol, with the search for lower states, in our DFT code, 5 runs (111 atoms): 212 to 340 s each on 8 vCPUs (AMD EPYC, AMD EPYC 9755).", "single points in HSE06, then DD-PBE0, with the search for lower states, in our DFT code (111 atoms): 44 s on one H100.", "single points in HSE06, then DD-PBE0, with the search for lower states, in our DFT code, 4 runs (111 atoms): 29 to 39 s each on one H200."]}